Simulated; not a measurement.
{"formula": "Cs2BiWO4(PO4)", "space_group": "Ibca", "property": "phonon spectrum", "method": {"name": "harmonic phonons by finite displacements in r²SCAN", "program": "The DFT code for the forces and phonopy 4.13 for the interpolation, with our own scripts for the force constants and sums", "known_error": "In our tests of r²SCAN on insulators without moments, the highest optical frequency at Γ, without any longitudinal shift, was typically 1.3% from the measured one (91 crystals) and the entropy at 298 K 1.2% (62), with nine in ten within about 6 and 4%, but one soft polar mode was 30% too low."}, "notes": ["The force constants are from frozen waves at 5 distinct wavevectors, on a superlattice that is at least 14 Å across.", "The LO–TO splitting is from Born charges and ε∞ found by perturbation theory with r²SCAN.", "The sums over the modes are given whether or not the crystal survives to each temperature, and leave out anharmonicity and thermal expansion.", "An instability between the calculated wavevectors could be missed, as could a weak one to a uniform strain.", "The Debye temperature is that of a Debye spectrum with the same mean frequency, and can lie far from the usual one, which rests on the sound waves.", "The dispersion's lines are in the reciprocal axes of the conventional cell, and run from Γ up to the wave that doubles the primitive cell. A point with * is interpolated, which is least sure for the lowest branches, and can make a real mode imaginary. At ζ = 0 the longitudinal modes have their shift for that direction. Only the lowest and the highest modes are listed, and … stands for the rest.", "Wavevectors q are in the reciprocal axes of the conventional cell.", "The vibrations are calculated without spin–orbit coupling, which can shift them with such heavy atoms.", "The remaining notes are on the crystal's structure and ground state.", "With spin–orbit coupling a gap in r²SCAN is usually too narrow, so it needn't be nearer the real one than the gap without."], "caution": "Some of these results are doubtful; see the notes after them.", "values": {"has_imaginary_modes": null, "highest_frequency_cm-1": 1108, "optical_frequencies_at_gamma_cm-1": [24, 26, 39, 40, 41, 42, 45, 46, 49, 53, 55, 56, 57, 59, 61, 61, 62, 62, 62, 63, 64, 66, 68, 68, 70, 70, 71, 71, 75, 75, 81, 82, 82, 85, 88, 88, 88, 89, 89, 90, 90, 90, 91, 93, 101, 107, 111, 112, 120, 124, 125, 128, 130, 132, 133, 135, 138, 140, 143, 144, 147, 148, 149, 151, 151, 152, 154, 156, 158, 180, 182, 192, 197, 197, 203, 206, 227, 227, 228, 254, 255, 307, 308, 310, 313, 314, 317, 317, 319, 319, 321, 324, 324, 324, 330, 332, 337, 339, 342, 342, 344, 349, 357, 366, 375, 441, 447, 470, 492, 512, 516, 528, 529, 536, 541, 551, 555, 582, 586, 613, 613, 762, 762, 804, 807, 812, 815, 832, 849, 850, 852, 853, 881, 926, 933, 933, 936, 937, 937, 938, 940, 942, 943, 943, 945, 1000, 1000, 1020, 1021, 1026, 1034, 1034, 1106], "frequencies_at_zone_boundary_cm-1": {"q = (0, 0, 1)": [9, 12, 24, 34, 35, 37, 38, 41, 41, 41, 48, 52, 53, 56, 57, 59, 60, 60, 60, 61, 62, 64, 64, 66, 68, 69, 70, 70, 71, 71, 73, 74, 74, 74, 78, 83, 84, 86, 86, 88, 89, 89, 89, 91, 94, 95, 100, 101, 108, 111, 112, 119, 120, 122, 126, 130, 131, 133, 136, 140, 140, 144, 146, 147, 147, 149, 152, 152, 152, 155, 156, 174, 175, 190, 193, 196, 198, 205, 209, 227, 228, 228, 254, 258, 306, 310, 312, 312, 314, 317, 318, 319, 321, 322, 324, 325, 327, 330, 335, 338, 339, 342, 342, 343, 344, 360, 365, 374, 442, 447, 471, 492, 512, 516, 528, 528, 536, 547, 551, 555, 582, 586, 613, 615, 762, 763, 807, 811, 812, 831, 839, 848, 852, 853, 861, 885, 926, 933, 933, 936, 936, 937, 939, 941, 942, 943, 944, 945, 1000, 1000, 1017, 1028, 1034, 1034, 1036, 1108], "q = (0, 1/2, 1/2)": [26, 26, 28, 28, 42, 42, 42, 42, 43, 43, 47, 47, 53, 53, 56, 56, 59, 59, 60, 60, 62, 62, 63, 63, 66, 66, 67, 67, 72, 72, 74, 74, 77, 77, 82, 82, 86, 86, 87, 87, 89, 89, 90, 90, 91, 91, 105, 105, 107, 107, 112, 112, 125, 125, 131, 131, 132, 132, 135, 135, 139, 139, 147, 147, 149, 149, 150, 150, 159, 159, 175, 175, 181, 181, 201, 201, 212, 212, 214, 214, 242, 242, 246, 246, 309, 309, 312, 312, 317, 317, 318, 318, 321, 321, 323, 323, 329, 329, 337, 337, 339, 339, 342, 342, 352, 352, 371, 371, 455, 455, 467, 467, 514, 514, 528, 528, 540, 540, 553, 553, 600, 600, 606, 606, 762, 762, 809, 809, 816, 816, 838, 838, 852, 852, 878, 878, 928, 928, 934, 934, 938, 938, 940, 940, 943, 943, 944, 944, 1000, 1000, 1022, 1022, 1029, 1029, 1092, 1092], "q = (1/2, 0, 1/2)": [32, 32, 38, 38, 39, 39, 43, 43, 47, 47, 48, 48, 53, 53, 54, 54, 58, 58, 59, 59, 61, 61, 64, 64, 67, 67, 70, 70, 71, 71, 75, 75, 78, 78, 81, 81, 82, 82, 85, 85, 94, 94, 95, 95, 105, 105, 107, 107, 114, 114, 125, 125, 127, 127, 133, 133, 135, 135, 142, 142, 144, 144, 150, 150, 160, 160, 167, 167, 168, 168, 171, 171, 182, 182, 205, 205, 213, 213, 227, 227, 251, 251, 260, 260, 309, 309, 310, 310, 315, 315, 321, 321, 324, 324, 325, 325, 328, 328, 333, 333, 342, 342, 345, 345, 355, 355, 358, 358, 436, 436, 480, 480, 527, 527, 528, 528, 543, 543, 544, 544, 585, 585, 611, 611, 783, 783, 792, 792, 826, 826, 835, 835, 850, 850, 866, 866, 928, 928, 929, 929, 942, 942, 942, 942, 973, 973, 997, 997, 1008, 1008, 1010, 1010, 1023, 1023, 1055, 1055], "q = (1/2, 1/2, 0)": [32, 32, 35, 35, 40, 40, 42, 42, 47, 47, 48, 48, 53, 53, 55, 55, 57, 57, 60, 60, 60, 60, 64, 64, 66, 66, 71, 71, 71, 71, 76, 76, 76, 76, 78, 78, 85, 85, 86, 86, 94, 94, 96, 96, 108, 108, 109, 109, 116, 116, 117, 117, 135, 135, 137, 137, 137, 137, 140, 140, 144, 144, 144, 144, 159, 159, 160, 160, 166, 166, 168, 168, 200, 200, 201, 201, 218, 218, 219, 219, 254, 254, 255, 255, 309, 309, 310, 310, 315, 315, 321, 321, 323, 323, 325, 325, 329, 329, 334, 334, 341, 341, 345, 345, 356, 356, 357, 357, 456, 456, 456, 456, 528, 528, 528, 528, 543, 543, 543, 543, 600, 600, 600, 600, 784, 784, 791, 791, 826, 826, 830, 830, 860, 860, 860, 860, 929, 929, 929, 929, 942, 942, 942, 942, 980, 980, 981, 981, 1008, 1008, 1009, 1009, 1043, 1043, 1044, 1044]}, "dispersion_cm-1": {"(ζ, 0, 0)": {"ζ = 0": [0, 0, 0, 24, 27, 39, 40, 41, 42, 45, 46, 49, 53, 55, 56, 57, 59, "…", 1020, 1021, 1026, 1034, 1034, 1106], "ζ = 1/2*": [31, 34, 35, 39, 39, 41, 42, 45, 45, 46, 47, 50, 53, 53, 53, "…", 1010, 1022, 1024, 1055, 1055], "ζ = 1": [9, 12, 24, 34, 35, 37, 38, 41, 41, 41, 48, 52, 53, 56, 57, "…", 1017, 1028, 1034, 1034, 1036, 1108]}, "(0, ζ, 0)": {"ζ = 0": [0, 0, 0, 24, 26, 39, 40, 41, 42, 45, 46, 49, 53, 55, 56, 57, 59, "…", 1021, 1026, 1034, 1084, 1106], "ζ = 1/2*": [18, 24, 29, 36, 39, 41, 42, 43, 43, 44, 45, 49, 54, 54, 54, 55, "…", 1026, 1026, 1030, 1086, 1099], "ζ = 1": [9, 12, 24, 34, 35, 37, 38, 41, 41, 41, 48, 52, 53, 56, 57, "…", 1017, 1028, 1034, 1034, 1036, 1108]}, "(0, 0, ζ)": {"ζ = 0": [0, 0, 0, 24, 26, 39, 40, 41, 42, 45, 46, 49, 53, 55, 56, 57, 59, "…", 1020, 1026, 1034, 1034, 1036, 1106], "ζ = 1/2*": [8, 8, 23, 26, 32, 35, 37, 40, 41, 42, 49, 52, 53, 55, 56, "…", 1019, 1027, 1034, 1034, 1036, 1107], "ζ = 1": [9, 12, 24, 34, 35, 37, 38, 41, 41, 41, 48, 52, 53, 56, 57, "…", 1017, 1028, 1034, 1034, 1036, 1108]}}, "density_of_states": {"bin_width_cm-1": 100, "percent_of_modes": [29, 19, 6, 15, 3, 6, 1, 2, 6, 8, 5, 0]}, "mean_frequency_cm-1": 353, "mean_frequency_by_element_cm-1": {"Cs": 65, "Bi": 95, "W": 187, "P": 621, "O": 445}, "debye_temperature_of_the_mean_frequency_K": 678, "widest_gap_cm-1": 147, "branch_groups": [{"branches": 84, "range_cm-1": [0, 261], "kinetic_energy_percent": {"O": 42, "Cs": 29, "Bi": 14, "W": 11}}, {"branches": 24, "range_cm-1": [306, 375], "kinetic_energy_percent": {"O": 94}}, {"branches": 4, "range_cm-1": [436, 492], "kinetic_energy_percent": {"O": 98}}, {"branches": 4, "range_cm-1": [512, 529], "kinetic_energy_percent": {"O": 77, "P": 22}}, {"branches": 4, "range_cm-1": [536, 555], "kinetic_energy_percent": {"O": 78, "P": 22}}, {"branches": 4, "range_cm-1": [582, 615], "kinetic_energy_percent": {"O": 73, "P": 26}}, {"branches": 12, "range_cm-1": [762, 885], "kinetic_energy_percent": {"O": 88, "W": 12}}, {"branches": 20, "range_cm-1": [925, 1108], "kinetic_energy_percent": {"O": 74, "P": 26}}], "zero_point_energy_meV_per_atom": 65.7, "vibrational_free_energy_meV_per_atom": {"50 K": 65, "100 K": 61, "200 K": 44, "298 K": 19, "600 K": -93, "1000 K": -296}, "vibrational_entropy_J_per_K_mol_atoms": {"50 K": 4.7, "100 K": 11.2, "200 K": 20.8, "298 K": 27.8, "600 K": 42.5, "1000 K": 54.4}, "isochoric_heat_capacity_J_per_K_mol_atoms": {"50 K": 7.0, "100 K": 11.6, "200 K": 16.2, "298 K": 18.9, "600 K": 22.7, "1000 K": 24.0}, "isochoric_specific_heat_at_298_K_J_per_g_K": 0.301, "mean_on_site_force_constant_N_per_m": {"Cs": 39, "Bi": 157, "W": 1063, "P": 952, "O": 277}, "rms_displacement_along_one_axis_at_298_K_Å": null, "rms_displacement_along_one_axis_at_0_K_Å": null, "rms_displacement_by_axis_at_298_K_Å": null}, "structure": {"cell": {"a": 7.176, "b": 12.645, "c": 21.461}, "sites": [["Cs", "16f", 0.0309, 0.0852, 0.1592], ["Bi", "8d", 0.25, 0.335, 0], ["W", "8e", 0, 0.25, 0.3439], ["P", "8d", 0.25, 0.0736, 0], ["O", "16f", 0.0613, 0.1415, 0.7962], ["O", "16f", 0.0816, 0.1492, 0.0082], ["O", "16f", 0.199, 0.2162, 0.3906], ["O", "16f", 0.228, 0.0008, 0.5565]], "relaxed_in": "r²SCAN", "starting_structure": "a measured one from the Crystallography Open Database"}, "ground_state": {"method": "r²SCAN", "program": "dft", "energy_above_hull_meV_per_atom": 0, "magnetic_order": "none"}, "notes_on_the_results": {"notes": ["The mode of 9 cm⁻¹ at the zone-boundary point q = (0, 0, 1) is within the calculation's noise of zero, and so might be imaginary.", "The optical frequencies at Γ are without the shift of the longitudinal modes, which takes none above the highest.", "The zone's boundary is listed only where a wave doubles the cell. The softest mode there has 38% of its kinetic energy on Cs, 23% on W, 21% on Bi and 15% on O, and moves the atoms mostly along b.", "A mode at Γ or on the zone's boundary is too soft, beside the calculation's noise, to be sure of its frequency or that it's real, so the displacements are unsettled and may be far off, and the sums at 50 to 200 K are less sure than the rest.", "The remaining notes are on the crystal's structure and ground state.", "The ground state's band edges weren't searched for again with spin–orbit coupling, so its gap with that may be too wide.", "Without spin–orbit coupling, a wide gap in r²SCAN of an oxide of Bi is typically within about 10% of the measured edge of absorption."]}, "run_times": {"this_property": ["r²SCAN single point, 181 runs: from 25 s (52 atoms, 24 k-points) to 5.8 min (104 atoms, 12 k-points) on 16 vCPUs, summing to 7.0 h.", "r²SCAN DFPT permittivity and Born charges with their ground state (52 atoms, 16 k-points, further k-points of its own for the field's response): 72 s on 16 vCPUs (Intel Xeon).", "phonopy, phonon spectrum and thermal properties from given force constants (52 atoms): 58 s on 4 vCPUs (Intel Xeon).", "phonopy, phonon density of states from given force constants (52 atoms): 18 s on 4 vCPUs (Intel Xeon).", "phonopy, phonon dispersion from given force constants (52 atoms): 3 s on 4 vCPUs (Intel Xeon).", "Together these used 113 vCPU-hours."]}}